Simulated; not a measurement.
{"formula": "InSn3Se6", "space_group": "P2_1/m", "property": "Mössbauer parameters", "of": {"nucleus": "119Sn"}, "method": {"name": "r²SCAN+rVV10", "program": "dft", "known_error": "In our tests its isomer shifts missed 27 measured ones by 0.12 mm/s on average, and its splittings were typically a quarter off, and too large for tin(II)."}, "notes": ["The parameters are for atoms at rest. Velocities are for the γ ray of 23.87 keV. The splitting has the sign of eQVzz, for the excited level's tabulated quadrupole moment Q of −132 mb (Stone, IAEA, INDC(NDS)-0833, 2021). A site's number counts its element's sites in the structure's order.", "The isomer shift is against CaSnO₃ or SnO₂, from the density at the nucleus by a straight line that is fitted to the measured shifts of 27 sites. How well it ranks similar crystals hasn't been tested.", "Spin–orbit coupling is left out, which can move the gradients at and beside In and Sn. In our tests it moved some heavy elements' by next to nothing, and Bi's in Bi₂Se₃ by over half."], "values": {"sites": {"Sn1": {"isomer_shift_mm_per_s": 2.24, "quadrupole_splitting_mm_per_s": -0.45, "Vzz_1e21_V_per_m2": 5.39, "asymmetry": 0.3, "Vzz_axis": "at 39° to its shortest bond (to Se)"}, "Sn2": {"isomer_shift_mm_per_s": 1.67, "quadrupole_splitting_mm_per_s": 0.5, "Vzz_1e21_V_per_m2": -5.58, "asymmetry": 0.71, "Vzz_axis": "towards a neighbouring Se"}, "Sn3": {"isomer_shift_mm_per_s": 3.23, "quadrupole_splitting_mm_per_s": 1.21, "Vzz_1e21_V_per_m2": -14.4, "asymmetry": 0.29, "Vzz_axis": "at 31° to its shortest bond (to Se)"}}, "mean_isomer_shift_mm_per_s": 2.38}, "structure": {"cell": {"a": 12.553, "b": 3.832, "c": 12.713, "beta": 118.26}, "sites": [["In", "2e", 0.1877, 0.25, 0.2424], ["Sn", "2e", 0.1512, 0.25, 0.9086], ["Sn", "2e", 0.5063, 0.25, 0.7262], ["Sn", "2e", 0.8622, 0.25, 0.3895], ["Se", "2e", 0.2758, 0.25, 0.574], ["Se", "2e", 0.4415, 0.25, 0.1259], ["Se", "2e", 0.6321, 0.25, 0.6186], ["Se", "2e", 0.7318, 0.25, 0.1504], ["Se", "2e", 0.8605, 0.25, 0.9424], ["Se", "2e", 0.9456, 0.25, 0.7049]], "relaxed_in": "r²SCAN+rVV10", "starting_structure": "a calculated one from the Alexandria database"}, "ground_state": {"method": "r²SCAN+rVV10", "program": "dft", "energy_above_hull_meV_per_atom": 99, "magnetic_order": "none"}, "notes_on_the_results": {"notes": ["By Löwdin's projections, Sn1's valence shell holds 1.47 s and 1.97 p electrons, of which the p orbital along the axis of Vzz holds 0.63 electrons, and the two across it 0.67 each on average; Sn2's valence shell holds 1.29 s and 2.04 p electrons, of which the p orbital along the axis of Vzz holds 0.70 electrons, and the two across it 0.67 each on average; Sn3's valence shell holds 1.78 s and 1.87 p electrons, of which the p orbital along the axis of Vzz holds 0.74 electrons, and the two across it 0.56 each on average. These counts move charge from anions to cations, so they compare only between sites with like neighbours, and to about 0.03 electron. In our tests an imbalance of under 0.2 electron followed the gradient poorly. In a few test crystals an s electron was worth about +3.6 mm/s of shift, and a p electron −0.4."]}, "run_times": {"this_property": ["r²SCAN+rVV10 single point with electric field gradients, 2 runs (20 atoms): 21 s (176 k-points) and 92 s (330 k-points) on 16 vCPUs.", "r²SCAN+rVV10 single point (20 atoms, 176 k-points): 60 s on 16 vCPUs (Intel Xeon).", "Together these used 46 vCPU-minutes."]}}